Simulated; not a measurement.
{"formula": "ZnAu2SiTe4", "space_group": "I-42m", "property": "optical response and colour of a metal", "method": {"name": "r²SCAN+rVV10", "program": "dft", "known_error": "In our tests on 21 metals, its reflectance near 633 nm missed the measured one by 4 percentage points in the median, but by 19 to 28 in copper, TiN and AuAl₂, and in an earlier test by 38 in VN."}, "notes": ["The spectrum is that of independent particles, without local fields or spin–orbit coupling. The free electrons' damping isn't calculated, but taken as 0.1 eV. The transitions between bands are smeared by 0.1 eV, and their lifetimes, which would smooth peaks and dips, are left out.", "A reflectance is a flat surface's at normal incidence, and the colour is that of its mirror reflection in daylight. They and ε are means over polarisations. The film is free-standing and has that mean ε, and the sunlight is AM1.5G. The sphere is far smaller than the wavelength, and a value for a range is a mean over photon energy. The dip is the lowest clear local minimum from 390 to 750 nm, and its place is only rough.", "r²SCAN+rVV10 puts the filled d bands of Au too high, so any transitions from them begin too low, in a true metal by some tenths of an eV."], "caution": "Some of these results are doubtful; see the notes after them.", "values": {"unscreened_plasma_energy_of_free_electrons_eV": null, "polarisation_of_plasmon_and_onset": "none, as they are those of the mean ε", "lowest_plasmon_eV": null, "interband_onset_eV": null, "reflectance_percent": {"450 nm": 37, "550 nm": 35, "633 nm": 33, "650 nm": 33}, "permittivity_at_633_nm": {"ε1": 11, "ε2": 6.2}, "dip_in_reflectance": {"wavelength_nm": 630, "reflectance_percent": 33}, "interband_ε2": {"0.5 eV": 3.4, "0.75 eV": 4.3, "1 eV": 6.9, "1.25 eV": 6.9, "1.5 eV": 6.9, "2 eV": 6.1, "3 eV": 11, "5 eV": 8.9}, "colour_CIELAB": {"L*": 66, "a*": -2, "b*": -4, "C*": 4}, "sunlight_absorbed_by_an_opaque_piece_percent": 64, "daylight_through_a_10_nm_film_percent": 45, "width_of_hyperbolic_range_eV": 0.0, "absorption_of_a_small_sphere_in_water_um2_per_um3": {"400 to 700 nm": 7.8, "700 to 1350 nm": 3.4}, "mean_interband_ε2_from_800_to_2500_nm": 5.9}, "structure": {"cell": {"a": 6.099, "c": 12.438}, "sites": [["Au", "4d", 0, 0.5, 0.25], ["Zn", "2a", 0, 0, 0], ["Si", "2b", 0, 0, 0.5], ["Te", "8i", 0.2416, 0.2416, 0.3803]], "relaxed_in": "r²SCAN+rVV10", "starting_structure": "a guess, made by putting other elements into a known structure and scaling its cell"}, "ground_state": {"method": "r²SCAN+rVV10", "program": "dft", "energy_above_hull_meV_per_atom": 103, "magnetic_order": "none"}, "notes_on_the_results": {"notes": ["In this method it is a semimetal, whose few free carriers depend on how the Fermi level is smeared. Their plasma energy comes out about 0.2 eV (0.2 across c and 0.1 along c), which is too rough to count as a value, and the plasmon gets none either.", "Up to 8 eV, the mean ε₂ of the transitions between bands has local peaks of 7.8 at 1.6 eV and 14 at 4.0 eV. It is already over 1 at 0.3 eV, the lowest energy that is looked at, so no onset is given.", "At 633 nm, depending on the polarisation, it reflects 31% across c and 35% along c, a contrast of 4 points.", "The absorption of a small sphere of it in water has no strong, clear peak between 0.5 and 5 eV, but rises to 53 μm² per μm³ by 5 eV. The sphere's plasmon needs ε₁ near −3.5 and a small ε₂.", "From 4.39 eV to 5.05 eV, ε₁ is negative for one polarisation and positive for another, and that is the widest of several such stretches. But to count as hyperbolic it has to be larger in size than ε₂ in both, and no such range is 0.05 eV wide. Within that stretch it comes nearest at 4.88 eV, where ε is 1.4 + 9.4i across c and −1.2 + 7.1i along c.", "The remaining notes are on the crystal's structure and ground state.", "The ground state's bands, in r²SCAN+rVV10, touch or overlap only slightly, and that functional can close a real gap."]}, "run_times": {"this_property": ["r²SCAN+rVV10 single point with independent-particle optics (8 atoms, 245 k-points, 63 empty bands): 48 min on 4 vCPUs (AMD EPYC)."]}}